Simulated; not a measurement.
{"formula": "MgMn2V4O12", "space_group": "C2", "property": "band gap and magnetic moments under pressure", "method": {"name": "r²SCAN+U (U = 1.7 eV on Mn and 1 eV on V), from cells of slightly less and more volume with the shape and atoms relaxed, at 0 K", "program": "dft", "known_error": "In our tests of r²SCAN on nine mostly stiff crystals without moments, the gap's dE/d ln V was on average 1.0 eV from the measured one and its dE/dP 7 meV per GPa, though a soft crystal's error per GPa can be many times that, and those tests say nothing of a magnet's slopes."}, "notes": ["The remaining notes are on the crystal's structure and ground state.", "In our tests on oxides, the gap in r²SCAN with a U missed measured ones by 0.5 eV on average, and was about as often too wide as too narrow.", "r²SCAN+U can choose the wrong magnetic order, or give one to a crystal that really has none."], "caution": "Some of these results are doubtful; see the notes after them.", "values": {"gap_slope_with_pressure_meV_per_GPa": null, "gap_slope_with_log_volume_eV": null, "least_direct_gap_slope_with_log_volume_eV": null, "log_moment_slope_with_log_volume": 0.14, "hydrostatic_bulk_modulus_GPa": 81.2}, "structure": {"cell": {"a": 10.759, "b": 8.959, "c": 5.654, "beta": 113.76}, "sites": [["Mg", "2a", 0, -0.0051, 0], ["Mn", "2a", 0, 0.3547, 0], ["Mn", "2b", 0, 0.179, 0.5], ["V", "4c", 0.2055, 0.8512, 0.4476], ["V", "4c", 0.21, 0.6588, 0.9543], ["O", "4c", 0.1079, 0.1617, 0.9134], ["O", "4c", 0.1224, 0.3488, 0.4191], ["O", "4c", 0.126, 0.0193, 0.4134], ["O", "4c", 0.1419, 0.4978, 0.9803], ["O", "4c", 0.1425, 0.8057, 0.1144], ["O", "4c", 0.1491, 0.7348, 0.6238]], "relaxed_in": "r²SCAN+U (U = 1.7 eV on Mn and 1 eV on V)", "starting_structure": "a calculated one from the Materials Project"}, "ground_state": {"method": "r²SCAN+U", "program": "dft", "energy_above_hull_meV_per_atom": 87, "band_gap_eV": 1.03, "magnetic_order": "antiferromagnetic"}, "notes_on_the_results": {"notes": ["With 2% less and more volume (steps of 0.02 in ln V), and the shape and atoms relaxed, in the same magnetic order, the pressure changes by +1.68 and −1.57 GPa, which is a bulk modulus of 81.2 GPa. Each 1% of volume changes a by 0.11%, b by 0.51% and c by 0.32%, and the angles too.", "The r²SCAN+U gap changes by −40 meV when squeezed and by +31 meV when stretched. Those make no single slope. The squeezed side alone gives a dE/d ln V of 1.98 eV and the stretched side 1.57, and neither counts as a result.", "The least direct gap changes by −49 meV when squeezed and by +38 meV when stretched. Those make no single slope. The squeezed side alone gives a dE/d ln V of 2.46 eV and the stretched side 1.88, and neither counts as a result.", "The integral of the spin density's size, which is 0.64 μB per atom, changes by −0.29% when squeezed and by +0.28% when stretched, so d ln m/d ln V is 0.14."]}, "run_times": {"this_property": ["r²SCAN+U relaxation in a fixed cell, 9 runs (38 atoms, 84 k-points, spin-polarised): from 1.7 min (2 steps) to 3.8 min (9 steps) on 16 vCPUs, summing to 24 min.", "r²SCAN+U single point with band energies, 3 runs (38 atoms, 84 k-points, bands at 29 k-points, spin-polarised): 42 to 76 s each on 16 vCPUs, summing to 3.2 min.", "Together these used 7.2 vCPU-hours."]}}